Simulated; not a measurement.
{"formula": "LiAc4RhO8", "space_group": "Cmmm", "property": "band gap", "method": {"name": "HSE06, without phonons or spin–orbit coupling", "program": "dft", "known_error": "In our one test on a magnet of a 4d or 5d metal HSE06's gap was about 2 eV wider than the measured one, and in 44 magnetic insulators of 3d metals it missed by 0.7 eV on average."}, "notes": ["Whether the gap is direct is judged in the zone of the magnetic cell, which is twice as large as the crystal's primitive cell and folds its bands.", "Spin–orbit coupling, which is left out, may change this gap.", "The remaining notes are on the crystal's structure and ground state.", "The magnetic orders were compared without spin–orbit coupling, which is strong on Rh, and can change which is lowest.", "r²SCAN can choose the wrong magnetic order, or give one to a crystal that really has none."], "caution": "Some of these results are doubtful; see the notes after them.", "structure": {"cell": {"a": 5.896, "b": 13.088, "c": 5.847}, "sites": [["Li", "2a", 0, 0, 0], ["Rh", "2c", 0.5, 0, 0.5], ["Ac", "4i", 0, 0.3529, 0], ["Ac", "4j", 0, 0.1491, 0.5], ["O", "8m", 0.25, 0.25, 0.2474], ["O", "8o", 0.2589, 0, 0.2632]], "relaxed_in": "r²SCAN", "starting_structure": "a guess, made by putting other elements into another crystal's structure, and relaxing or resizing it with learned potentials"}, "values": {"band_gap_eV": 1.83, "gap_type": "indirect, but nearly direct", "least_direct_gap_eV": 1.85, "band_gap_with_spin_orbit_eV": null}, "ground_state": {"method": "r²SCAN", "program": "dft", "energy_above_hull_meV_per_atom": 13, "band_gap_eV": 0.52, "band_gap_with_spin_orbit_eV": 0.51, "magnetic_order": "antiferromagnetic", "kind_of_order_is_decided_in_this_method": false}, "notes_on_the_results": {"notes": ["HSE06 can hold up moments and open a false gap in a compound of a 4d or 5d metal that is really a metal, as many ruthenates and molybdates are.", "HSE06 with spin–orbit coupling isn't set up here for magnets. The change that the coupling makes in r²SCAN would leave a gap of 1.82 eV, but what it does to this partly filled shell there needn't hold in HSE06.", "The remaining notes are on the crystal's structure and ground state.", "The magnetic order is undecided, since the states that were compared may fill their orbitals differently."]}, "run_times": {"this_property": ["HSE06 single point with band energies (28 atoms, 12 k-points, bands at 3 k-points, spin-polarised): 52 s on 32 vCPUs (Intel Xeon)."]}}